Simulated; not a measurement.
{"formula": "Rh2Al", "space_group": "Cmcm", "property": "Bader charges", "method": {"name": "r²SCAN, with Bader's analysis of the density", "program": "our DFT code", "known_error": "In our tests on over 100 crystals, our DFT code's and VASP's mean charges of an element differed by 0.01 e in the median, and by about 0.3 e at most, in perchlorates, where our DFT code's match a calculation with all the electrons."}, "notes": ["Sites are numbered by element in the order of the structure's list, and are given only where an element's atoms differ by 0.05 e or more.", "A Bader charge is not an oxidation state: in a salt it's usually smaller, and in an alloy it also counts how the atoms share the space.", "Our own script averages the atoms' charges, and gives any maximum of the density on a bond between two like atoms of a non-metal or metalloid to those atoms.", "Electrons between the atoms, as in an electride, count as an atom's unless the density has a maximum there."], "values": {"mean_charges_e": {"Rh": -1.07, "Al": 2.13}, "charges_of_unlike_sites_e": {"Rh1": -1.46, "Rh2": -0.67}, "mean_basin_volumes_Å3": {"Rh": 17.9, "Al": 4.7}}, "structure": {"cell": {"a": 2.902, "b": 13.033, "c": 4.283}, "sites": [["Rh", "4c", 0, 0.0832, 0.25], ["Rh", "4c", 0, 0.7717, 0.25], ["Al", "4c", 0, 0.4255, 0.25]], "relaxed_in": "r²SCAN", "starting_structure": "a calculated one from the Alexandria database"}, "ground_state": {"method": "r²SCAN", "program": "our DFT code", "energy_above_hull_meV_per_atom": 78, "magnetic_order": "none"}, "notes_on_the_results": {"notes": ["The remaining notes are on the crystal's structure and ground state.", "Another structure of this formula, one from OQMD in space group Pnma, lies 16 meV per atom below the crystal."]}, "run_times": {"this_property": ["Our DFT code, r²SCAN single point with Bader charges (6 atoms, 1,120 k-points): 30 s on 4 vCPUs (AMD EPYC)."]}}